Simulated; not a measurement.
{"formula": "As", "space_group": "Pm-3m", "property": "orbital make-up of the electronic states", "method": {"name": "r²SCAN, with Löwdin's projections of the states", "program": "our DFT code", "known_error": "In our tests on 61 crystals, our DFT code and VASP agreed within 0.05 eV on a centre and 1 point on a share nine times in ten, but another choice of orbitals often changes a share by 10 to 60% of itself, and typically moves a centre by 0.1 eV, or by 0.3 for an early metal's d and 0.7 for a metal's p."}, "notes": ["Our DFT code projects the states on free atoms' orbitals, made orthogonal by Löwdin's method, and our own script averages over energy, so counts and shares are approximate.", "A shell's centre is the mean energy of the middle 80% of its filled states, over all its element's atoms, and its marks are the means around their 10% and 90% points. Its count includes its share of the bonds, so a formally empty shell has one too.", "Energies are from the Fermi level, and states are counted down to −17 eV. A shell may have gaps between its marks, so its centre is a mean and needn't be a level. Weight in a distant band can pull a mark far out, and the centre too.", "Densities of states are of both spins, and are converged to about 5%, except beside narrow peaks and in dips. Those at the Fermi level are averaged over about 0.1 eV, so beside a steep edge they take in its tail.", "The rest of the states lies in shells that aren't named, such as most elements' outer s, or in no orbital, as between the atoms."], "values": {"filled_shells": {"As 4s": {"electrons_per_atom": 1.8, "centre_eV": -10.88, "lower_mark_eV": -14.1, "upper_mark_eV": -4.4}, "As 4p": {"electrons_per_atom": 3.2, "centre_eV": -3.92, "lower_mark_eV": -10.0, "upper_mark_eV": -0.9}}, "states_at_the_fermi_level_per_eV_per_atom": 0.39, "mean_states_per_eV_per_atom_in_ranges_from_the_fermi_level": {"−1.5 to 0 eV": 0.41, "−0.3 to 0 eV": 0.39, "0 to 0.3 eV": 0.4, "0 to 1.5 eV": 0.39}, "shares_at_the_fermi_level_percent": {"As 4p": 85, "As 4s": 12, "the rest": 3}, "states_at_the_fermi_level_per_eV_per_atom_of_its_element": {"As 4s": 0.049, "As 4p": 0.33}}, "structure": {"cell": {"a": 2.706}, "sites": [["As", "1a", 0, 0, 0]], "relaxed_in": "r²SCAN", "starting_structure": "a calculated one from the Open Quantum Materials Database"}, "ground_state": {"method": "r²SCAN", "program": "our DFT code", "energy_above_hull_meV_per_atom": 166, "magnetic_order": "none"}, "notes_on_the_results": {"notes": ["Within 1.5 eV of the Fermi level the density of states, per eV and atom and averaged over about 0.1 eV, is highest (0.46) at the lower end of that range. Within 1.5 eV of the Fermi level it is lowest (0.38) at +0.60 eV.", "The remaining notes are on the crystal's structure and ground state.", "The crystal lies 166 meV per atom above another structure of this formula, one from the Materials Project in space group R-3m, whose strongest bonds, judged by their lengths, form layers."]}, "run_times": {"this_property": ["Our DFT code, r²SCAN single point with density of states (1 atom, 13×13×13 k-mesh, 24×24×24 k-mesh for the density of states): 3 s on 4 vCPUs (AMD EPYC)."]}}